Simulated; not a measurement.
{"formula": "Ba2CuTeO6", "space_group": "C2/m", "property": "the optical frequencies, with the atoms that move in each", "method": {"name": "lattice dynamics at Γ, starting from the crystal as relaxed in PBE", "program": "our DFT code", "run_in": "PBE", "as_run": ["Our DFT code calculated the vibrations at Γ by perturbation theory in PBE, for the relaxed crystal, in its magnetic order and averaged over that order's domains."], "in_general": "The harmonic frequencies at the zone centre of the primitive cell are calculated in the ground state's own method and magnetic order, for a metal or an insulator. They leave out the longitudinal shift, anharmonicity and the rest of the zone, so they can't show that a crystal is stable. Against 15 or more crystals' measurements, r²SCAN's and HSE06's highest frequency was typically 2 or 3% off, more if soft. Our DFT code gives the force constants, or VASP the forces on displaced atoms, from which our own scripts take them. The scripts impose the crystal's symmetry and the acoustic sum rule, and find the modes."}, "notes": ["Our DFT code calculated the vibrations at Γ by perturbation theory in PBE, for the relaxed crystal, in its magnetic order and averaged over that order's domains."], "values": {"lowest_optical_vibration_at_Γ_in_cm⁻¹": 41, "highest_vibration_at_Γ_without_the_longitudinal_shift_in_cm⁻¹": 630}, "structure": {"cell": {"a": 10.758, "b": 5.716, "c": 10.238, "beta": 105.66}, "sites": [["Ba", "4i", 0.1351, 0, 0.3927], ["Ba", "4i", 0.2796, 0, 0.8535], ["Cu", "4i", 0.4168, 0, 0.2132], ["Te", "2a", 0, 0, 0], ["Te", "2d", 0, 0.5, 0.5], ["O", "4i", 0.1546, 0, 0.1492], ["O", "4i", 0.3588, 0, 0.5875], ["O", "8j", 0.0862, 0.2464, 0.9168], ["O", "8j", 0.0893, 0.2689, 0.6351]], "relaxed_in": "PBE", "starting_structure": "a calculated one from the Open Quantum Materials Database"}, "notes_on_the_results": {"notes": ["Optical vibrations at Γ in cm⁻¹, each with the element that has the largest share of its kinetic energy: 41 (57% Ba), 59 (54% Ba), 74 (79% Ba), 79 (90% Ba), 81 (74% Ba), 85 (76% Ba), 98 (94% Ba), 100 (68% Ba), 109 (94% Ba), 111 (55% Ba), 111 (98% Ba), 117 (44% Cu), 122 (78% O), 127 (42% Ba), 127 (73% Cu), 135 (67% O), 137 (41% Ba), 138 (40% Cu), 150 (100% O), 163 (67% O), 173 (94% O), 184 (45% Cu), 186 (73% Te), 214 (84% O), 226 (93% O), 237 (95% O), 248 (50% O), 249 (46% Cu), 254 (66% Cu), 281 (83% O), 286 (77% O), 298 (78% O), 316 (72% O), 322 (85% O), 329 (75% O), 342 (100% O), 348 (98% O), 353 (63% O), 360 (73% O), 364 (78% O), 365 (100% O), 373 (99% O), 393 (99% O), 412 (83% O), 445 (95% O), 512 (97% O), 524 (100% O), 527 (93% O), 532 (100% O), 548 (100% O), 549 (86% O), 551 (87% O), 577 (94% O), 600 (89% O), 620 (100% O), 628 (86% O), 630 (98% O). In a polar crystal these are the transverse frequencies.", "Each element's frequency in cm⁻¹, if one of its atoms moved in every primitive cell, all in step, with the other atoms held, as a root mean square over sites and directions: Ba 100, Cu 210, Te 279 and O 398. The root mean square of all the frequencies at Γ, with the three acoustic ones as zero, is 330 cm⁻¹."]}, "run_times": {"this_calculation": ["Our DFT code, PBE DFPT Γ-point phonons with their ground state (40 atoms, 40 k-points, spin-polarised): 5.3 h on 16 vCPUs (AMD EPYC)."]}}